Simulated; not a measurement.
{"fragment": "SiClOCH3", "formula": "SiCH3OCl", "face": "NbSi₂(10-12)", "about": "Part of a network of reactions for the thermal atomic layer deposition of NbSi2 on itself. The slab was cut from the crystal at rev-vdW-DF2's lattice (a = 4.810, c = 6.607 Å), and is 7.6 Å thick, with its lowest 52% of atoms held and Si outermost. In rev-vdW-DF2 it had the lowest surface energy, by only 1 to 3%, of 24 endings of 6 low-index faces that aren't polar, each in its smallest cell, at chemical potentials midway between those of the film's equilibria with its two neighbouring solids. In rev-vdW-DF2's tests of this slab with Cl, CO and an adatom, a finer k-mesh than the energies' moved an energy of adsorption by up to 0.006 eV (0.5%), a wider cell (where the site was the same) by 0.01 eV (1.0%), and more held layers by 0.03 eV (2.5%), where the percentages are of those energies' mean size.", "method": "Plane-wave PAW DFT. rev-vdW-DF2 made the structures and vibrations, from starts that learned potentials proposed, and r²SCAN+rVV10, optB88-vdW and RPBE are single points on those structures. optB88-vdW is close kin to rev-vdW-DF2, so their agreement shows little, and RPBE has no dispersion, so it binds large fragments too weakly. A star marks what is adsorbed. Each fragment is alone in its cell on a clean face, where a film that grows is crowded and rough. Energies are electronic, with no zero-point energy unless they say so. The slab is Nb27Si60, with its lowest 45 atoms held, in a cell of 1.53 nm² by 25 Å, with a dipole correction. Its k-mesh is 2×2 shifted for structures and 3×3 shifted for energies, which are extrapolated from a Gaussian smearing of 0.2 eV. Each energy had a search for lower electronic states. rev-vdW-DF2's also tested for a magnet, and the other methods have spin only where it found one. Free molecules and solids were relaxed in rev-vdW-DF2 too, in cells and meshes of their own, and each method has one cutoff for them and the slab. Atoms count as bonded within 1.22 times the sum of their covalent radii plus 0.1 Å, and hollows of different stacking aren't told apart. Wavenumbers are with the slab held still, so by the reduced mass the stretch of a bond to one of its atoms is too low, by up to about half where that atom is much the lighter.", "search": "The learned potential PET-MAD relaxed 112 starts, which were made by docking it at random sites. It then tried 64 changes to the lowest. Another learned potential relaxed 144 more starts. DFT relaxed 5 of the proposed structures.", "known_errors": ["Against 9 binding energies of H, O and small molecules on Ru, Rh and Ir, derived from measurements, the mean absolute error was 0.33 eV (29% of the mean size) in rev-vdW-DF2, 0.49 (43%) in r²SCAN+rVV10, 0.33 (29%) in optB88-vdW and 0.29 (25%) in RPBE. In rev-vdW-DF2, all of them were too strong. RPBE's error is mostly that of NH₃ and two alkanes, which it binds too weakly or not at all. In rev-vdW-DF2, 7 differences between them of over 0.2 eV (0.61 on average) were 25% off, and 100% had the right sign. So rev-vdW-DF2 missed our pass mark (0.2 eV and 25%, with differences under 50% off and 85% right in sign). Trends between faces are barely tested. No measured case had a halogen, a precursor or a large ligand, or was on Mo or a compound.", "A random 75 early fragments were searched again, about three times as hard and from another seed. In rev-vdW-DF2 that found a state over 0.1 eV lower (3% of a mean formation energy) in 6 of them, by at most 0.8 eV. The larger ones among them had had about 50 to 65 starts on PET-MAD, where later ones have 112."], "first_starts_that_became_something_else_on_PET-MAD": {"SiOCH3* + Cl*": 9, "CH3O* + SiCl*": 5, "CH3O* + Cl* + Si*": 2}, "formation_energy_eV": {"reaction": "CH4(g) + H2O(g) + SiH4(g) + HCl(g) → SiClOCH3* + 4 H2(g)", "rev-vdW-DF2": -1.37, "r²SCAN+rVV10": -1.31, "optB88-vdW": -1.41, "RPBE": -0.1, "range": "1.31 eV, 125% of their mean size (0.10 eV without RPBE)", "signs": "agree"}, "in_rev-vdW-DF2": {"bonded": "O to 1 Nb; Si to 2 Nb and 1 Si", "bonds_to_the_slab_Å": {"O5–Nb(s)": [2.47], "Si6–Nb(s)": [2.47, 3.14], "Si6–Si(s)": [2.54]}, "own_bonds_Å": {"C1–H2": 1.1, "C1–H3": 1.1, "C1–H4": 1.1, "C1–O5": 1.45, "O5–Si6": 1.7, "Si6–Cl7": 2.08}, "bader_charge_e": -0.23, "bader_charges_e": {"C1": 0.44, "H2": 0.04, "H3": 0.04, "H4": 0.03, "O5": -1.37, "Si6": 1.32, "Cl7": -0.73}, "work_function_eV": {"clean": 4.98, "with_it": 4.68}, "d_band_centre_of_the_bonded_atoms_when_clean_eV": 0.62, "largest_move_of_a_slab_atom_Å": 0.19, "wavenumbers_cm-1": "39 66 92 131 139 166 176 211 218 368 538 632 995 1127 1149 1411 1425 1435 2937 3017 3045", "poses_and_their_eV_above_it_on_the_structures_mesh": [["O to 1 Nb; Si to 2 Nb and 1 Si", 0.0], ["O to 1 Nb; Si to 2 Nb and 2 Si", 0.02], ["O to 1 Si; Si to 2 Nb and 3 Si", 0.03], ["O to 1 Nb; Si to 2 Nb and 1 Si", 0.11], ["Si to 1 Nb and 1 Si; Cl to 1 Nb", 0.22]], "structure_Å": "C1 0.00 0.00 2.26; H2 -0.90 0.50 1.89; H3 -0.21 -0.52 3.20; H4 0.80 0.74 2.40; O5 0.40 -0.96 1.26; Si6 1.57 -2.18 1.36; Cl7 1.88 -2.46 3.39; Nb(s) 0.82 -0.37 -1.10; Nb(s) 2.23 -3.29 -0.75; Si(s) 3.27 -0.82 0.04"}, "run_times": ["a search for a fragment's poses with the learned potential PET-MAD (94 atoms): 722 s on 16 vCPUs (AMD EPYC).", "relaxations with a learned potential, and not DFT (94 atoms): 24 s on one shared H100.", "rev-vdW-DF2 relaxation of a slab, 6 runs (87 to 94 atoms): 33 to 247 s each on 16 vCPUs (AMD EPYC, Intel Xeon).", "rev-vdW-DF2 single point on a slab, with a search for lower electronic states, 4 runs (87 to 94 atoms): 16 to 247 s each on 16 vCPUs (AMD EPYC).", "r²SCAN+rVV10 single point on a slab, with a search for lower electronic states, 2 runs (87 to 94 atoms): 89 to 152 s each on 16 vCPUs (AMD EPYC).", "optB88-vdW single point on a slab, with a search for lower electronic states, 2 runs (87 to 94 atoms): 48 to 61 s each on 16 vCPUs (AMD EPYC).", "RPBE single point on a slab, with a search for lower electronic states, 2 runs (87 to 94 atoms): 24 to 40 s each on 16 vCPUs (AMD EPYC).", "rev-vdW-DF2 force constants of an adsorbate by finite differences in the DFT code, 2 runs (94 atoms): 272 to 1,077 s each on 16 vCPUs (AMD EPYC, Intel Xeon)."]}